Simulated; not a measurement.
{"formula": "Na4MnPu3S8", "space_group": "R-3m", "property": "electric field gradients and quadrupole couplings", "method": {"name": "r²SCAN", "program": "dft", "known_error": "In our tests on 74 crystals, none a known magnet or with a U, 83 quadrupole couplings lay typically 10% from the measured ones, but small ones can be far off, and in four salts with nearly degenerate d orbitals Fe's Mössbauer splittings were mostly 1.6 to 3 times too large."}, "notes": ["The gradients are for atoms at rest. Vzz is the tensor's principal value of largest size. A coupling is the size of eQVzz/h, for the isotope's tabulated quadrupole moment Q (Stone, IAEA, INDC(NDS)-0833, 2021). A site's number counts its element's sites in the structure's order.", "Spin–orbit coupling is left out, which can move the gradients at and beside Pu. In our tests it moved some heavy elements' by next to nothing, and Bi's in Bi₂Se₃ by over half.", "The gradients are those of the magnetic state, whose order, uneven filling of the orbitals or slight distortion can give a site a gradient or an asymmetry that the structure's symmetry forbids. Where it makes a site's atoms differ, the largest is given. An NQR line leaves out the hyperfine field of that order, which would split it.", "The remaining notes are on the crystal's structure and ground state.", "A partly filled 5f shell has several states in r²SCAN, and a calculation can end in one that is up to 0.1 eV per atom above the lowest, with another gap and another ranking of the magnetic orders.", "Without a U, r²SCAN can turn an insulating sulfide or selenide with moments into a metal, as r²SCAN did GaV₄S₈ in our tests, though most such metals had no gap in HSE06 either.", "r²SCAN can give a metal moments that are too large, or that the real one lacks, and can choose the wrong order."], "caution": "Some of these results are doubtful; see the notes after them.", "values": {"sites": {"Na1": {"Vzz_1e21_V_per_m2": -0.14, "asymmetry": 0.0, "Vzz_axis": "along c", "isotope": "23Na", "quadrupole_coupling_size_MHz": 0.351, "highest_NQR_line_MHz": 0.176}, "Na2": {"Vzz_1e21_V_per_m2": -0.2, "asymmetry": 0.42, "Vzz_axis": "at 67° to its shortest bond (to S)", "isotope": "23Na", "quadrupole_coupling_size_MHz": 0.49, "highest_NQR_line_MHz": 0.252}, "Mn": {"Vzz_1e21_V_per_m2": 0.52, "asymmetry": 0.0, "isotope": "55Mn", "quadrupole_coupling_size_MHz": 4.13, "highest_NQR_line_MHz": 1.24}, "Pu": {"Vzz_1e21_V_per_m2": null}, "S1": {"Vzz_1e21_V_per_m2": -0.42, "asymmetry": 0.0, "isotope": "33S", "quadrupole_coupling_size_MHz": 0.697, "highest_NQR_line_MHz": 0.348}, "S2": {"Vzz_1e21_V_per_m2": 1.68, "asymmetry": 0.08, "isotope": "33S", "quadrupole_coupling_size_MHz": 2.81, "highest_NQR_line_MHz": 1.41}}}, "structure": {"cell": {"a": 7.969, "c": 19.742}, "sites": [["Na", "3a", 0, 0, 0], ["Na", "9e", 0.5, 0, 0], ["Mn", "3b", 0, 0, 0.5], ["Pu", "9d", 0.5, 0, 0.5], ["S", "6c", 0, 0, 0.245], ["S", "18h", 0.1623, 0.8377, 0.5744]], "relaxed_in": "r²SCAN", "starting_structure": "a calculated one from the Alexandria database"}, "ground_state": {"method": "r²SCAN", "program": "dft", "energy_above_hull_meV_per_atom": 6, "magnetic_order": "ferrimagnetic", "kind_of_order_is_decided_in_this_method": false}, "notes_on_the_results": {"notes": ["In 10²¹ V/m², Vzz comes out as +14.9 (asymmetry 0.66) at Pu. That isn't given as a value, since the f shell may be partly filled, and this calculation can't be relied on for which of its orbitals are filled.", "At Mn, S1 and S2, a coarser mesh of k-points may change the gradient by up to a quarter, or by 0.04 × 10²¹ V/m² where it is small.", "The remaining notes are on the crystal's structure and ground state.", "The ground state's moments on plutonium are the spins alone, without the orbital moments that spin–orbit coupling brings. The real moments on plutonium, and their order, may be quite different, or they may vanish.", "The magnetic order is undecided, since the lowest states are too close to rank with confidence.", "The Mn ions lie on a symmetry axis and, by a rough count from the net moment, may have their d level partly filled. Uniform strains that split it led to no clearly lower state, but no run started from a Jahn–Teller distortion that alternates from ion to ion. So r²SCAN could have missed a gap that needs such a distortion, or an order of the orbitals or charges.", "The ground state's Fermi level lies less than 0.1 eV below a gap of about 0.4 eV, with 1 hole between them for every 16 atoms. r²SCAN puts the filled 5f levels of plutonium too high and the empty ones too low, which can close a gap, and then makes its magnetic order unreliable.", "Spin–orbit coupling takes the ground state's density of states at the Fermi level from 0.50 to 0.61 per eV per atom."]}, "run_times": {"this_property": ["r²SCAN single point with electric field gradients, 2 runs (16 atoms, spin-polarised): 49 s (320 k-points) and 69 s (8×8×8 k-mesh) on 16 vCPUs (Intel Xeon)."]}}